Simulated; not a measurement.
{"property": "capture of carriers at a defect's level", "host": "4H-SiC", "formula": "SiC", "space_group": "P6_3mc", "defect": "Pd on a site of Si", "symbol": "Pd_Si", "level": "(+1/0)", "lies_on": "the hexagonal site of Si", "series": ["Capture at the levels of Pd_Si in 4H-SiC", "Capture at the (+1/0) level of Pd_Si in 4H-SiC, alone and with a neighbouring defect", "Capture at the (+1/0) level of defects on a site of Si in 4H-SiC", "Capture at the (+1/0) level of Pd on a group-IV site, in several hosts"], "method": "Every value is calculated by DFT, and not measured, in our plane-wave PAW DFT code. Each is under its method's name: the screened hybrid HSE06; DD-r²SCAN, which is r²SCAN with a share of 1/ε∞ = 0.151 of unscreened exact exchange; the middle-range hybrid HISS; or plain r²SCAN, whose gap is too narrow. The cell has 160 sites, on r²SCAN's lattice, with a shifted 2×2×2 k-mesh and smooth cutoffs centred on 390 eV (HSE06, DD-r²SCAN, HISS and r²SCAN). Each charge's start came from a search of many sites, shapes and spins in r²SCAN and HSE06. HSE06 relaxed those starts. To find two states that a downhill path joins, one charge's structure is then given the other charge and relaxed. Each method relaxed both states at those spins, and followed each along the line through the minima, with closed shells kept unpolarised. Lower electronic states were searched for at both minima's structures, and not at the other points. The points take a looser SCF tolerance than the default, which moved a test's energy by under 0.2 meV. Where the carrier leaves its orbital on the defect, the difference of the two curves is extended as a straight line. Levels have Kumagai and Oba's correction (Phys. Rev. B 89, 195205), and count from that method's own band edges. The ions beyond the cell are added, as a second vibration that a point charge displaces, to the relaxation energies, Huang–Rhys factors, light, barriers and cross-sections. Cross-sections follow Alkauskas, Yan and Van de Walle (Phys. Rev. B 90, 075202), on each method's anharmonic curves. All take HSE06's electron–phonon coupling with the bands within 26 meV of the edge, uncorrected for the cell's charge, and a point charge's Sommerfeld factor at HSE06's harmonic mean mass. That analysis is by our own code. There is no spin–orbit coupling, dispersion term, vibrational entropy or narrowing of the gap by vibrations.", "lab_check": {"result": "This kind missed most of the marks that were set before it was compared with measurements. Only its levels passed. The figures are HSE06's, mostly for Si, Ge and GaN, and no gate oxide or silicon nitride was checked.", "levels": "Passed in HSE06 and DD-r²SCAN, and missed in the other two. 55 of 57 were found, and missed by 0.13 eV on average (10% of the gap), and by up to 0.67. DD-r²SCAN's missed by 0.13, HISS's by 0.18 and r²SCAN's by 0.28. Differences within a host missed by 0.14 eV, which is 90% of their mean size, though those over 0.2 eV had the right sign in 93% of pairs. The only three in oxides (Ga₂O₃ and ZnO) were all about 0.4 eV too shallow (34 to 71% of their depth). HSE06's gaps of GaN and AlN are 8% too narrow, and the other hybrids' 5 to 16% too wide. Oxides' gaps may be further off.", "relaxation_energies": "Missed. 20 were too large by 0.17 eV on average (53% of the measured mean), as an offset and not a factor, and the other hybrids' were larger still. In GaN about 0.07 eV of that comes from how the measured ones are defined. Changes within a host were good to 28%, and those over 0.1 eV had the right sign in 96% of pairs. Ten phonon energies were 37% too low, largely as they leave out the ions beyond the cell.", "light": "Missed. All 16 energies were too low, by 0.45 eV on average (17%; DD-r²SCAN's missed by 12% and HISS's by 11%) and by up to 1.3 in ZnO, though changes over 0.2 eV within a host all had the right sign. Ten widths in GaN were within 11% on average, but their order was unreliable.", "cross_sections": "Missed badly. 30 of 44 got a value. The 16 that release under three times their relaxation energy were off by a median factor of 10, and by up to 10⁵. The other 14 were off by a median factor of about 6,000, and by up to 10¹⁰ or more, nearly all too low, as were all 7 at attractive centres.", "barriers": "Missed. The cross-sections' own had a value for only 11, which missed by 0.02 eV on average, or as much as their size. Of the 16 classical barriers on the curves, 8 were under 0.1 eV, and the rest were 0.12 to 2.3 eV. So a high barrier or a small cross-section here doesn't show that the real capture is slow."}, "known_error": "A random sample, of 69 levels of 25 defects, was repeated in HSE06 in a cell about twice as large, at one k-point. In gaps over 2 eV the levels moved by 0.3% of the gap on average, the relaxation energies by 1.5% of their mean and the barriers by 5% of theirs. In narrower gaps those were 1.3%, 7% and 27%, the last mostly in a few cases. Cross-sections typically moved under twofold, but at worst by over 10⁵ (in Ge). By the later, fuller set of those repeats, about one in nine distances between the minima, and one in seven Huang–Rhys factors, moved by 10% or more. Searching 26 crossings in all coordinates changed their barriers by about 20% of their mean, and lowered 5 by over 0.1 eV. In a small cell, VASP's HSE06 repeated 172 sums of the two relaxation energies to 0.3% of their mean in the wider gaps, and to 0.5% in the narrower. In one more it ended in another electronic state, and was 55% higher. A barrier that rests on an extended curve is rough. Searching 47 defects again, with three times the random moves, found a state that was over 0.1 eV lower at 5 of their 154 stable charges (3%), all in oxides.", "definitions": "Q is the mass-weighted distance along the straight line from the higher charge's minimum (x = 0) to the lower's (x = 1). A charge's relaxation energy is its energy at the other's structure above its own minimum. Its phonon energy is from the cell's curvature along Q about that minimum, and its Huang–Rhys factor counts the phonons in its relaxation. A barrier on the curves is the least classical energy at which the two states meet, with the carrier at its band's edge. Tunnelling or a crossing off the line can make a real activation energy far lower, and a repulsive centre's field adds to it. Marcus's is (released − λ)²/4λ, for the mean relaxation energy λ, where the two are within twofold. A capture is inverted if it releases more than the final charge's relaxation energy. Light's energies are vertical ones, between the level and that band's edge. They're given where they lie in the gap and both charges keep the carrier on the defect, and don't show that it glows. A width is at half height, for a Gaussian. It takes one vibration along the line for all those in the cell, and so is narrower than they would give wherever soft and stiff ones both take part. A cross-section is for direct capture by many phonons alone, into one final structure, and is the coefficient over √(3kT/m), with the density-of-states mass. It leaves out capture through excited or hydrogen-like states, other vibrations, Auger capture and light, so a real one can be far larger. The carrier is taken to be in its band, though many oxides trap holes by themselves. A host's atom between the sites, with an empty site beside it, has sometimes just swung aside by about 1 Å, with its bonds whole. A small v is a vacancy.", "band_gap_eV": {"HSE06": 3.14, "DD-r²SCAN": 3.5, "HISS": 3.68, "r²SCAN": 2.61}, "level_above_valence_band_eV": {"HSE06": 0.94, "DD-r²SCAN": 1.06, "HISS": 1.1, "r²SCAN": 0.68}, "distance_between_the_minima_u½Å": {"HSE06": 0.73, "DD-r²SCAN": 0.75, "HISS": 0.81, "r²SCAN": 0.69}, "longest_move_of_an_atom_Å": {"HSE06": 0.09, "DD-r²SCAN": 0.08, "HISS": 0.08, "r²SCAN": 0.07}, "part_of_each_relaxation_energy_from_ions_beyond_the_cell_eV": 0.09, "states": [{"charge": 1, "net_spin_μB": 1, "structure_in_HSE06": "One Pd lies on a 4-fold site of Si, with 4 C at 2.02 to 2.08 Å.", "relaxation_energy_eV": {"HSE06": 0.27, "DD-r²SCAN": 0.27, "HISS": 0.31, "r²SCAN": 0.24}, "phonon_energy_meV": {"HSE06": 54, "DD-r²SCAN": 53, "HISS": 53, "r²SCAN": 51}, "Huang_Rhys_factor": {"HSE06": 4.2, "DD-r²SCAN": 4.3, "HISS": 4.9, "r²SCAN": 3.7}}, {"charge": 0, "net_spin_μB": 2, "structure_in_HSE06": "One Pd lies on a 4-fold site of Si, with 4 C at 2.03 to 2.09 Å.", "relaxation_energy_eV": {"HSE06": 0.29, "DD-r²SCAN": 0.29, "HISS": 0.33, "r²SCAN": 0.25}, "phonon_energy_meV": {"HSE06": 57, "DD-r²SCAN": 56, "HISS": 56, "r²SCAN": 55}, "Huang_Rhys_factor": {"HSE06": 4.3, "DD-r²SCAN": 4.4, "HISS": 5.1, "r²SCAN": 3.7}}], "electron_capture": {"reaction": "Pd_Si(+1) + e⁻ → Pd_Si(0)", "centre": "attractive", "energy_released_eV": {"HSE06": 2.2, "DD-r²SCAN": 2.44, "HISS": 2.58, "r²SCAN": 1.92}, "barrier_rests_on_an_extended_curve_in": "HSE06, DD-r²SCAN, HISS and r²SCAN", "barrier_on_the_curves_eV": {"HSE06": "over 2.5", "DD-r²SCAN": "over 2.5", "HISS": "over 2.5", "r²SCAN": "over 2.5"}, "Marcus's_barrier_eV": {"HSE06": "over 2.5", "DD-r²SCAN": "over 2.5", "HISS": "over 2.5", "r²SCAN": "over 2.5"}, "emitted_light_eV": {"HSE06": 1.91, "DD-r²SCAN": 2.15, "HISS": 2.25, "r²SCAN": 1.67}, "its_width_at_0_K_eV": {"HSE06": 0.34, "DD-r²SCAN": 0.35, "HISS": 0.37, "r²SCAN": 0.33}, "absorbed_light_that_frees_the_carrier_eV": {"HSE06": 2.47, "DD-r²SCAN": 2.72, "HISS": 2.89, "r²SCAN": 2.16}, "doubts_on_the_cross_section": "In HSE06 the capture releases over three times its relaxation energy, where one vibration gives far too little, and other routes usually take over. The coupling is that of one of several orbitals of nearly the same energy, so the carrier's own may differ. An attractive centre often captures much faster through its hydrogen-like states.", "direct_multiphonon_cross_section_at_300_K_cm²": {"HSE06": "under 1e-24", "DD-r²SCAN": "under 1e-24", "HISS": "under 1e-24", "r²SCAN": "under 1e-24"}, "in_HSE06": {"coupling_eV_per_u½Å": 0.025, "coupling_taken_at": "Pd_Si(0)", "Sommerfeld_factor_at_300_K": 9.5}}, "hole_capture": {"reaction": "Pd_Si(0) + h⁺ → Pd_Si(+1)", "centre": "neutral", "energy_released_eV": {"HSE06": 0.94, "DD-r²SCAN": 1.06, "HISS": 1.1, "r²SCAN": 0.68}, "barrier_rests_on_an_extended_curve_in": "HSE06, DD-r²SCAN, HISS and r²SCAN", "Marcus's_barrier_eV": {"HSE06": 0.39, "DD-r²SCAN": 0.53, "HISS": 0.47, "r²SCAN": 0.2}, "emitted_light_eV": {"HSE06": 0.67, "DD-r²SCAN": 0.79, "HISS": 0.79, "r²SCAN": 0.45}, "its_width_at_0_K_eV": {"HSE06": 0.33, "DD-r²SCAN": 0.33, "HISS": 0.35, "r²SCAN": 0.32}, "absorbed_light_that_frees_the_carrier_eV": {"HSE06": 1.23, "DD-r²SCAN": 1.35, "HISS": 1.43, "r²SCAN": 0.94}, "doubts_on_the_cross_section": "In HSE06 the capture releases over three times its relaxation energy, where one vibration gives far too little, and other routes usually take over.", "direct_multiphonon_cross_section_at_300_K_cm²": {"HSE06": 1.3e-17, "DD-r²SCAN": 2.7e-18, "HISS": 3.9e-18, "r²SCAN": 1.3e-16}, "its_range_among_the_hybrids_in_decades": 0.7, "in_HSE06": {"coupling_eV_per_u½Å": 0.078, "coupling_taken_at": "Pd_Si(0)", "Sommerfeld_factor_at_300_K": 1.0, "coefficient_at_300_K_cm³_per_s": 1.2e-10, "cross_section_cm²": {"150 K": 1.2e-17, "450 K": 2e-17}, "its_activation_energy_near_300_K_eV": 0.02}}, "agreement_between_methods": {"the_level_lies": {"in the gap's lower half": "HSE06, DD-r²SCAN, HISS and r²SCAN"}, "the_lower_barrier_on_the_curves_is": {"the hole's": "HSE06, DD-r²SCAN, HISS and r²SCAN"}, "the_electron's_capture_is": {"inverted": "HSE06, DD-r²SCAN, HISS and r²SCAN"}, "the_hole's_capture_is": {"inverted": "HSE06, DD-r²SCAN, HISS and r²SCAN"}, "range_of_λ_among_the_hybrids_as_percent_of_its_mean": 13}, "atoms_in_HSE06": {"orbital_that_takes_the_carrier": "By Löwdin's projections at x = 0.5 and one k-point, which can make like atoms differ, it has 31% on C3 (mostly p), 25% on Pd1 (mostly d), 11% on C1 (mostly p) and 6% on C2 (mostly p), and 5% on the half of the atoms that is furthest from the defect.", "bonds_and_near_distances_that_change_most_Å_from_+1_to_0": ["C3–Pd1 2.015 → 2.074", "Si3–C3 1.902 → 1.847", "Si2–C1 1.903 → 1.855", "C3–Si4 1.903 → 1.855", "Si1–C2 1.903 → 1.864", "Si5–C3 1.877 → 1.852"], "columns": "atom | place at x = 0, in Å from the defect's middle | move to x = 1, in Å | moments at x = 0 and 1, in μB | Bader charges likewise", "nearest_atoms": ["Pd1 | 0.00 0.00 0.00 | -0.01 -0.01 -0.03 | 0.27 0.61 | 0.42 0.38", "C1 | 1.63 -0.94 -0.72 | 0.05 0.02 0.01 | 0.04 0.12 | -2.10 -2.23", "C2 | 0.00 1.88 -0.72 | 0.03 0.01 0.01 | 0.04 0.08 | -2.11 -2.19", "C3 | -1.63 -0.94 -0.72 | -0.08 -0.04 0.01 | 0.04 0.26 | -2.10 -2.36", "C4 | 0.00 0.00 2.08 | 0.00 0.00 -0.01 | 0.27 0.26 | -2.31 -2.37", "Si1 | 1.57 2.68 0.00 | 0.00 0.00 -0.01 | 0.01 0.03 | 2.84 2.86", "Si2 | 3.10 0.02 0.00 | 0.01 0.00 -0.01 | 0.00 0.03 | 2.84 2.86", "Si3 | -3.11 0.02 0.00 | -0.01 -0.03 -0.01 | 0.00 0.04 | 2.84 2.86", "Si4 | -1.54 -2.70 0.00 | -0.02 0.01 -0.01 | 0.00 0.03 | 2.84 2.86", "Si5 | -1.54 -0.89 -2.60 | -0.01 -0.01 0.04 | 0.02 0.04 | 2.88 2.87"]}, "curves_in_HSE06": {"columns": "x | Q in u½Å | the cell's energy in eV above its own minimum, of Pd_Si(+1) | of Pd_Si(0). Brackets mark a point that the curve leaves out, as one charge's electrons are changing their state there or before it, and a dash one that wasn't obtained.", "points": ["-3.83 | -2.79 | 2.594 | –", "-2.80 | -2.04 | 1.396 | –", "-1.82 | -1.33 | 0.597 | –", "-0.87 | -0.64 | 0.139 | (0.514)", "0.00 | 0.00 | 0.000 | 0.201", "0.25 | 0.18 | 0.011 | 0.114", "0.50 | 0.36 | 0.046 | 0.051", "0.75 | 0.55 | 0.103 | 0.013", "1.00 | 0.73 | 0.184 | 0.000", "1.83 | 1.33 | (0.483) | 0.143", "2.69 | 1.96 | – | 0.605", "3.57 | 2.60 | – | 1.405", "4.47 | 3.26 | – | 2.605"]}, "host_crystal": {"primitive_cell_Å": ["3.0779 0.0000 0.0000", "-1.5390 2.6655 0.0000", "0.0000 0.0000 10.0772"], "supercell_matrix": [[0, 4, 0], [2, -1, -1], [-5, -2, 0]], "nearest_image_Å": 12.3, "means_over_directions_in_r²SCAN": {"optical_permittivity": 6.64, "static_permittivity": 10.0, "mean_longitudinal_optical_phonon_meV": 121}, "masses_of_one_band_and_valley_in_HSE06": {"electron": {"density_of_states": 0.35, "harmonic_mean": 0.34}, "hole": {"density_of_states": 1.6, "harmonic_mean": 0.68}}}, "run_times": ["HSE06 relaxation and search for lower electronic states in our DFT code, 3 runs (160 atoms): 25 to 35 s each on one H200.", "HSE06 in our DFT code: both charges' relaxations, the points of both curves, and the searches for lower electronic states (160 atoms): 225 s on one H200.", "HSE06 relaxation of the perfect supercell, and band edges in the primitive cell, in our DFT code (160 atoms): 12 s on one H200.", "HSE06 electron–phonon couplings with the band edges in our DFT code (160 atoms): 74 s on one H200.", "DD-r²SCAN in our DFT code: both charges' relaxations, the points of both curves, and the searches for lower electronic states (160 atoms): 317 s on one H200.", "DD-r²SCAN relaxation of the perfect supercell, and band edges in the primitive cell, in our DFT code (160 atoms): 15 s on one H100.", "HISS in our DFT code: both charges' relaxations, the points of both curves, and the searches for lower electronic states (160 atoms): 306 s on one H200.", "HISS relaxation of the perfect supercell, and band edges in the primitive cell, in our DFT code (160 atoms): 33 s on one H200.", "r²SCAN in our DFT code: both charges' relaxations, the points of both curves, and the searches for lower electronic states (160 atoms): 711 s on 32 vCPUs (AMD EPYC).", "r²SCAN relaxation of the perfect supercell, and band edges in the primitive cell, in our DFT code (160 atoms): 17 s on 32 vCPUs (AMD EPYC)."]}